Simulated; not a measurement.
{"series": "Core levels after adsorption of AlMe2Cl on metals with adsorbed O", "what_changes": "the metal, with its usual cover of O", "about": "These values are gathered from the members' own records, and the series may have further members that aren't given here. A pair of members is compared in the methods that have both. The methods disagree on it if two put it in opposite orders, each by more than any stated margin, and it's otherwise too close to tell if one is within that margin. Signs are counted likewise. A percentage is null where the mean size is within the margin. Agreement between methods doesn't show that they're right.", "quantities": [{"quantity": "Al 2p3/2 binding energy from the Fermi level, in eV", "methods_and_checks": ["Plane-wave PAW DFT in VASP 6.6.1, as the difference of total energies with and without a core hole, corrected on a surface for the hole's periodic images. Each functional takes the same structure, which r²SCAN+rVV10 in our DFT code relaxed, mostly from a learned potential's proposal. Each element's binding energies are tied to one measured line, so the functionals' agreement on their size shows little, and it's their changes between members that test them. The runs have a frozen core, and on our test molecules r²SCAN's 2p shifts of Al, Si, P and S were on average 6 to 7% larger than all-electron PySCF's, by up to 0.6 eV, and some metals' were off by as large a share or more. A small shift whose initial- and final-state parts nearly cancel can be off by a larger one. A member with unlike atoms of an element gives the sort that its note names. Unless the quantity names an element, that atom can be of another element from one member to the next, as the one that binds comes first. Outside metals each face has its own zero, its vacuum level, so a change of binding energy between faces includes that of their potentials, and spectra wouldn't show it as it stands. Members can differ in their site and coverage, and their own records have the known errors."], "members": [{"member": "Mo(110), with half a layer of O in threefold hollows (2×1)", "note": "2p3/2 of Al in AlMe2Cl, bonded to 2 C and Cl, and to O of the surface; its sort is unchecked against measurements", "r²SCAN": 73.42, "RPBE": 73.45, "PBEsol": 73.31}, {"member": "Ru(0001), with a quarter layer of O in hcp hollows (2×2)", "note": "2p3/2 of Al in AlMe2Cl, bonded to 2 C and Cl, and to O of the surface; its sort is unchecked against measurements", "r²SCAN": 72.87, "RPBE": 72.92, "PBEsol": 72.76}, {"member": "Ir(111), with a quarter layer of O in fcc hollows (2×2)", "note": "2p3/2 of Al in AlMe2Cl, bonded to 2 C and Cl, and to O of the surface; its sort is unchecked against measurements", "r²SCAN": 72.58, "RPBE": 72.67, "PBEsol": 72.52}], "agreement": {"margin": 0.1, "all methods": {"on_each_member's_sign": {"agree": 3, "disagree": 0}, "on_each_pair's_order": {"agree": 3, "disagree": 0}}, "RPBE against r²SCAN": {"on_each_member's_sign": {"agree": 3, "disagree": 0}, "on_each_pair's_order": {"agree": 3, "disagree": 0}, "mean_difference": 0.0567, "mean_absolute_difference_as_percent_of_the_mean_size": 0.1, "mean_absolute_difference_in_changes_between_members_as_percent_of_their_mean_size": 7.1}, "PBEsol against r²SCAN": {"on_each_member's_sign": {"agree": 3, "disagree": 0}, "on_each_pair's_order": {"agree": 3, "disagree": 0}, "mean_difference": -0.0933, "mean_absolute_difference_as_percent_of_the_mean_size": 0.1, "mean_absolute_difference_in_changes_between_members_as_percent_of_their_mean_size": 6.0}}}, {"quantity": "shift from free AlMe2Cl's Al bonded to 2 C and Cl, in eV", "methods_and_checks": ["Plane-wave PAW DFT in VASP 6.6.1, as the difference of total energies with and without a core hole, corrected on a surface for the hole's periodic images. Each functional takes the same structure, which r²SCAN+rVV10 in our DFT code relaxed, mostly from a learned potential's proposal. Each element's binding energies are tied to one measured line, so the functionals' agreement on their size shows little, and it's their changes between members that test them. The runs have a frozen core, and on our test molecules r²SCAN's 2p shifts of Al, Si, P and S were on average 6 to 7% larger than all-electron PySCF's, by up to 0.6 eV, and some metals' were off by as large a share or more. A small shift whose initial- and final-state parts nearly cancel can be off by a larger one. A member with unlike atoms of an element gives the sort that its note names. Unless the quantity names an element, that atom can be of another element from one member to the next, as the one that binds comes first. Outside metals each face has its own zero, its vacuum level, so a change of binding energy between faces includes that of their potentials, and spectra wouldn't show it as it stands. Members can differ in their site and coverage, and their own records have the known errors."], "members": [{"member": "Mo(110), with half a layer of O in threefold hollows (2×1)", "note": "2p3/2 of Al in AlMe2Cl, bonded to 2 C and Cl, and to O of the surface; counted from free AlMe2Cl's Al bonded to 2 C and Cl; its sort is unchecked against measurements", "r²SCAN": -1.94, "RPBE": -1.98, "PBEsol": -1.9}, {"member": "Ru(0001), with a quarter layer of O in hcp hollows (2×2)", "note": "2p3/2 of Al in AlMe2Cl, bonded to 2 C and Cl, and to O of the surface; counted from free AlMe2Cl's Al bonded to 2 C and Cl; its sort is unchecked against measurements", "r²SCAN": -2.37, "RPBE": -2.4, "PBEsol": -2.3}, {"member": "Ir(111), with a quarter layer of O in fcc hollows (2×2)", "note": "2p3/2 of Al in AlMe2Cl, bonded to 2 C and Cl, and to O of the surface; counted from free AlMe2Cl's Al bonded to 2 C and Cl; its sort is unchecked against measurements", "r²SCAN": -2.17, "RPBE": -2.2, "PBEsol": -2.11}], "agreement": {"margin": 0.1, "all methods": {"on_each_member's_sign": {"agree": 3, "disagree": 0}, "on_each_pair's_order": {"agree": 3, "disagree": 0}}, "RPBE against r²SCAN": {"on_each_member's_sign": {"agree": 3, "disagree": 0}, "on_each_pair's_order": {"agree": 3, "disagree": 0}, "mean_difference": -0.0333, "mean_absolute_difference_as_percent_of_the_mean_size": 1.5, "mean_absolute_difference_in_changes_between_members_as_percent_of_their_mean_size": 2.3}, "PBEsol against r²SCAN": {"on_each_member's_sign": {"agree": 3, "disagree": 0}, "on_each_pair's_order": {"agree": 3, "disagree": 0}, "mean_difference": 0.0567, "mean_absolute_difference_as_percent_of_the_mean_size": 2.6, "mean_absolute_difference_in_changes_between_members_as_percent_of_their_mean_size": 7.0}}}, {"quantity": "Cl 2p3/2 binding energy from the Fermi level, in eV", "methods_and_checks": ["Plane-wave PAW DFT in VASP 6.6.1, as the difference of total energies with and without a core hole, corrected on a surface for the hole's periodic images. Each functional takes the same structure, which r²SCAN+rVV10 in our DFT code relaxed, mostly from a learned potential's proposal. Each element's binding energies are tied to one measured line, so the functionals' agreement on their size shows little, and it's their changes between members that test them. The runs have a frozen core, and on our test molecules r²SCAN's 2p shifts of Al, Si, P and S were on average 6 to 7% larger than all-electron PySCF's, by up to 0.6 eV, and some metals' were off by as large a share or more. A small shift whose initial- and final-state parts nearly cancel can be off by a larger one. A member with unlike atoms of an element gives the sort that its note names. Unless the quantity names an element, that atom can be of another element from one member to the next, as the one that binds comes first. Outside metals each face has its own zero, its vacuum level, so a change of binding energy between faces includes that of their potentials, and spectra wouldn't show it as it stands. Members can differ in their site and coverage, and their own records have the known errors."], "members": [{"member": "Mo(110), with half a layer of O in threefold hollows (2×1)", "note": "2p3/2 of Cl in AlMe2Cl, bonded to Al, and to 2 Mo of the surface; its sort is unchecked against measurements", "r²SCAN": 199.17, "RPBE": 199.19, "PBEsol": 199.2}, {"member": "Ru(0001), with a quarter layer of O in hcp hollows (2×2)", "note": "2p3/2 of Cl in AlMe2Cl, bonded to Al, and to Ru of the surface; its sort is unchecked against measurements", "r²SCAN": 198.41, "RPBE": 198.47, "PBEsol": 198.45}, {"member": "Ir(111), with a quarter layer of O in fcc hollows (2×2)", "note": "2p3/2 of Cl in AlMe2Cl, bonded to Al, and to Ir of the surface; its sort is unchecked against measurements", "r²SCAN": 198.17, "RPBE": 198.26, "PBEsol": 198.26}], "agreement": {"margin": 0.1, "all methods": {"on_each_member's_sign": {"agree": 3, "disagree": 0}, "on_each_pair's_order": {"agree": 3, "disagree": 0}}, "RPBE against r²SCAN": {"on_each_member's_sign": {"agree": 3, "disagree": 0}, "on_each_pair's_order": {"agree": 3, "disagree": 0}, "mean_difference": 0.0567, "mean_absolute_difference_as_percent_of_the_mean_size": 0.0, "mean_absolute_difference_in_changes_between_members_as_percent_of_their_mean_size": 7.0}, "PBEsol against r²SCAN": {"on_each_member's_sign": {"agree": 3, "disagree": 0}, "on_each_pair's_order": {"agree": 3, "disagree": 0}, "mean_difference": 0.0533, "mean_absolute_difference_as_percent_of_the_mean_size": 0.0, "mean_absolute_difference_in_changes_between_members_as_percent_of_their_mean_size": 6.0}}}, {"quantity": "shift from free AlMe2Cl's Cl bonded to Al, in eV", "methods_and_checks": ["Plane-wave PAW DFT in VASP 6.6.1, as the difference of total energies with and without a core hole, corrected on a surface for the hole's periodic images. Each functional takes the same structure, which r²SCAN+rVV10 in our DFT code relaxed, mostly from a learned potential's proposal. Each element's binding energies are tied to one measured line, so the functionals' agreement on their size shows little, and it's their changes between members that test them. The runs have a frozen core, and on our test molecules r²SCAN's 2p shifts of Al, Si, P and S were on average 6 to 7% larger than all-electron PySCF's, by up to 0.6 eV, and some metals' were off by as large a share or more. A small shift whose initial- and final-state parts nearly cancel can be off by a larger one. A member with unlike atoms of an element gives the sort that its note names. Unless the quantity names an element, that atom can be of another element from one member to the next, as the one that binds comes first. Outside metals each face has its own zero, its vacuum level, so a change of binding energy between faces includes that of their potentials, and spectra wouldn't show it as it stands. Members can differ in their site and coverage, and their own records have the known errors."], "members": [{"member": "Mo(110), with half a layer of O in threefold hollows (2×1)", "note": "2p3/2 of Cl in AlMe2Cl, bonded to Al, and to 2 Mo of the surface; counted from free AlMe2Cl's Cl bonded to Al; its sort is unchecked against measurements", "r²SCAN": -1.08, "RPBE": -1.2, "PBEsol": -1.01}, {"member": "Ru(0001), with a quarter layer of O in hcp hollows (2×2)", "note": "2p3/2 of Cl in AlMe2Cl, bonded to Al, and to Ru of the surface; counted from free AlMe2Cl's Cl bonded to Al; its sort is unchecked against measurements", "r²SCAN": -1.73, "RPBE": -1.8, "PBEsol": -1.62}, {"member": "Ir(111), with a quarter layer of O in fcc hollows (2×2)", "note": "2p3/2 of Cl in AlMe2Cl, bonded to Al, and to Ir of the surface; counted from free AlMe2Cl's Cl bonded to Al; its sort is unchecked against measurements", "r²SCAN": -1.47, "RPBE": -1.56, "PBEsol": -1.38}], "agreement": {"margin": 0.1, "all methods": {"on_each_member's_sign": {"agree": 3, "disagree": 0}, "on_each_pair's_order": {"agree": 3, "disagree": 0}}, "RPBE against r²SCAN": {"on_each_member's_sign": {"agree": 3, "disagree": 0}, "on_each_pair's_order": {"agree": 3, "disagree": 0}, "mean_difference": -0.0933, "mean_absolute_difference_as_percent_of_the_mean_size": 6.5, "mean_absolute_difference_in_changes_between_members_as_percent_of_their_mean_size": 7.7}, "PBEsol against r²SCAN": {"on_each_member's_sign": {"agree": 3, "disagree": 0}, "on_each_pair's_order": {"agree": 3, "disagree": 0}, "mean_difference": 0.09, "mean_absolute_difference_as_percent_of_the_mean_size": 6.3, "mean_absolute_difference_in_changes_between_members_as_percent_of_their_mean_size": 6.2}}}, {"quantity": "C 1s binding energy from the Fermi level, in eV", "methods_and_checks": ["Plane-wave PAW DFT in VASP 6.6.1, as the difference of total energies with and without a core hole, corrected on a surface for the hole's periodic images. Each functional takes the same structure, which r²SCAN+rVV10 in our DFT code relaxed, mostly from a learned potential's proposal. Each element's binding energies are tied to one measured line, so the functionals' agreement on their size shows little, and it's their changes between members that test them. The runs have a frozen core, and on our test molecules r²SCAN's 2p shifts of Al, Si, P and S were on average 6 to 7% larger than all-electron PySCF's, by up to 0.6 eV, and some metals' were off by as large a share or more. A small shift whose initial- and final-state parts nearly cancel can be off by a larger one. A member with unlike atoms of an element gives the sort that its note names. Unless the quantity names an element, that atom can be of another element from one member to the next, as the one that binds comes first. Outside metals each face has its own zero, its vacuum level, so a change of binding energy between faces includes that of their potentials, and spectra wouldn't show it as it stands. Members can differ in their site and coverage, and their own records have the known errors."], "members": [{"member": "Mo(110), with half a layer of O in threefold hollows (2×1)", "note": "1s of C in AlMe2Cl, bonded to 3 H and Al; its sort is unchecked against measurements", "r²SCAN": 283.29, "RPBE": 283.44, "PBEsol": 283.38}, {"member": "Ru(0001), with a quarter layer of O in hcp hollows (2×2)", "note": "1s of C in AlMe2Cl, bonded to 3 H and Al; its sort is unchecked against measurements", "r²SCAN": 282.78, "RPBE": 282.92, "PBEsol": 282.83}, {"member": "Ir(111), with a quarter layer of O in fcc hollows (2×2)", "note": "1s of C in AlMe2Cl, bonded to 3 H and Al; its sort is unchecked against measurements", "r²SCAN": 282.44, "RPBE": 282.63, "PBEsol": 282.56}], "agreement": {"margin": 0.1, "all methods": {"on_each_member's_sign": {"agree": 3, "disagree": 0}, "on_each_pair's_order": {"agree": 3, "disagree": 0}}, "RPBE against r²SCAN": {"on_each_member's_sign": {"agree": 3, "disagree": 0}, "on_each_pair's_order": {"agree": 3, "disagree": 0}, "mean_difference": 0.16, "mean_absolute_difference_as_percent_of_the_mean_size": 0.1, "mean_absolute_difference_in_changes_between_members_as_percent_of_their_mean_size": 5.9}, "PBEsol against r²SCAN": {"on_each_member's_sign": {"agree": 3, "disagree": 0}, "on_each_pair's_order": {"agree": 3, "disagree": 0}, "mean_difference": 0.0867, "mean_absolute_difference_as_percent_of_the_mean_size": 0.0, "mean_absolute_difference_in_changes_between_members_as_percent_of_their_mean_size": 8.2}}}, {"quantity": "shift from free AlMe2Cl's C bonded to 3 H and Al, in eV", "methods_and_checks": ["Plane-wave PAW DFT in VASP 6.6.1, as the difference of total energies with and without a core hole, corrected on a surface for the hole's periodic images. Each functional takes the same structure, which r²SCAN+rVV10 in our DFT code relaxed, mostly from a learned potential's proposal. Each element's binding energies are tied to one measured line, so the functionals' agreement on their size shows little, and it's their changes between members that test them. The runs have a frozen core, and on our test molecules r²SCAN's 2p shifts of Al, Si, P and S were on average 6 to 7% larger than all-electron PySCF's, by up to 0.6 eV, and some metals' were off by as large a share or more. A small shift whose initial- and final-state parts nearly cancel can be off by a larger one. A member with unlike atoms of an element gives the sort that its note names. Unless the quantity names an element, that atom can be of another element from one member to the next, as the one that binds comes first. Outside metals each face has its own zero, its vacuum level, so a change of binding energy between faces includes that of their potentials, and spectra wouldn't show it as it stands. Members can differ in their site and coverage, and their own records have the known errors."], "members": [{"member": "Mo(110), with half a layer of O in threefold hollows (2×1)", "note": "1s of C in AlMe2Cl, bonded to 3 H and Al; counted from free AlMe2Cl's C bonded to 3 H and Al; its sort is unchecked against measurements", "r²SCAN": -1.52, "RPBE": -1.54, "PBEsol": -1.46}, {"member": "Ru(0001), with a quarter layer of O in hcp hollows (2×2)", "note": "1s of C in AlMe2Cl, bonded to 3 H and Al; counted from free AlMe2Cl's C bonded to 3 H and Al; its sort is unchecked against measurements", "r²SCAN": -1.91, "RPBE": -1.94, "PBEsol": -1.86}, {"member": "Ir(111), with a quarter layer of O in fcc hollows (2×2)", "note": "1s of C in AlMe2Cl, bonded to 3 H and Al; counted from free AlMe2Cl's C bonded to 3 H and Al; its sort is unchecked against measurements", "r²SCAN": -1.75, "RPBE": -1.78, "PBEsol": -1.7}], "agreement": {"margin": 0.1, "all methods": {"on_each_member's_sign": {"agree": 3, "disagree": 0}, "on_each_pair's_order": {"agree": 3, "disagree": 0}}, "RPBE against r²SCAN": {"on_each_member's_sign": {"agree": 3, "disagree": 0}, "on_each_pair's_order": {"agree": 3, "disagree": 0}, "mean_difference": -0.0267, "mean_absolute_difference_as_percent_of_the_mean_size": 1.5, "mean_absolute_difference_in_changes_between_members_as_percent_of_their_mean_size": 2.6}, "PBEsol against r²SCAN": {"on_each_member's_sign": {"agree": 3, "disagree": 0}, "on_each_pair's_order": {"agree": 3, "disagree": 0}, "mean_difference": 0.0533, "mean_absolute_difference_as_percent_of_the_mean_size": 3.1, "mean_absolute_difference_in_changes_between_members_as_percent_of_their_mean_size": 2.6}}}, {"quantity": "shift from the substrate's own line, of a surface atom that the species has changed, in eV", "methods_and_checks": ["Plane-wave PAW DFT in VASP 6.6.1, as the difference of total energies with and without a core hole, corrected on a surface for the hole's periodic images. Each functional takes the same structure, which r²SCAN+rVV10 in our DFT code relaxed, mostly from a learned potential's proposal. Each element's binding energies are tied to one measured line, so the functionals' agreement on their size shows little, and it's their changes between members that test them. The runs have a frozen core, and on our test molecules r²SCAN's 2p shifts of Al, Si, P and S were on average 6 to 7% larger than all-electron PySCF's, by up to 0.6 eV, and some metals' were off by as large a share or more. A small shift whose initial- and final-state parts nearly cancel can be off by a larger one. A member with unlike atoms of an element gives the sort that its note names. Unless the quantity names an element, that atom can be of another element from one member to the next, as the one that binds comes first. Outside metals each face has its own zero, its vacuum level, so a change of binding energy between faces includes that of their potentials, and spectra wouldn't show it as it stands. Members can differ in their site and coverage, and their own records have the known errors."], "members": [{"member": "Mo(110), with half a layer of O in threefold hollows (2×1)", "note": "3d5/2 of surface Mo bonded to O and 10 Mo, and to Cl of the species; its sort is unchecked against measurements", "r²SCAN": 0.29, "RPBE": 0.24, "PBEsol": 0.24}, {"member": "Ru(0001), with a quarter layer of O in hcp hollows (2×2)", "note": "3d5/2 of surface Ru bonded to 9 Ru, and to Cl of the species; its sort is unchecked against measurements", "r²SCAN": -0.32, "RPBE": -0.29, "PBEsol": -0.26}, {"member": "Ir(111), with a quarter layer of O in fcc hollows (2×2)", "note": "4f7/2 of surface Ir bonded to 9 Ir, and to Cl of the species; its sort is unchecked against measurements", "r²SCAN": -0.35, "RPBE": -0.34, "PBEsol": -0.32}], "agreement": {"margin": 0.1, "all methods": {"on_each_member's_sign": {"agree": 3, "disagree": 0}, "on_each_pair's_order": {"agree": 2, "disagree": 0, "too_close_to_tell": 1}}, "RPBE against r²SCAN": {"on_each_member's_sign": {"agree": 3, "disagree": 0}, "on_each_pair's_order": {"agree": 2, "disagree": 0, "too_close_to_tell": 1}, "mean_difference": -0.00333, "mean_absolute_difference_as_percent_of_the_mean_size": 9.4, "mean_absolute_difference_in_changes_between_members_as_percent_of_their_mean_size": 12.5}, "PBEsol against r²SCAN": {"on_each_member's_sign": {"agree": 3, "disagree": 0}, "on_each_pair's_order": {"agree": 2, "disagree": 0, "too_close_to_tell": 1}, "mean_difference": 0.0133, "mean_absolute_difference_as_percent_of_the_mean_size": 14.6, "mean_absolute_difference_in_changes_between_members_as_percent_of_their_mean_size": 17.2}}}]}